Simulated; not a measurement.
{"formula": "Sr2RhO4", "space_group": "I4/mmm", "property": "magnetic ground state among collinear orders", "method": {"name": "r²SCAN", "program": "dft", "known_error": "On oxides and halides that come out as metals without a U in our tests, it told rightly whether a magnet has a net moment or is an antiferromagnet in 25 of 44, and gave moments to 32 of 38 that have no magnetic order."}, "notes": ["The moments are spins alone, and a site's is that within a sphere whose radius is about 0.4 of its atom's shortest bond. That holds only a third to three quarters of a 4d or 5d ion's spin.", "A label such as O1 counts that element's sites, in the structure's order.", "A real form can lie above another if it is made at high pressure or temperature. DFT can also misrank two forms, as r²SCAN puts rutile above anatase, and hcp Co above bcc.", "Without a U, r²SCAN can turn an insulating oxide or halide with moments into a metal.", "r²SCAN can give a metal moments that are too large, or that the real one lacks, and can choose the wrong order."], "caution": "Some of these results are doubtful; see the notes after them.", "structure": {"cell": {"a": 3.888, "c": 12.649}, "sites": [["Sr", "4e", 0, 0, 0.3544], ["Rh", "2a", 0, 0, 0], ["O", "4c", 0, 0.5, 0], ["O", "4e", 0, 0, 0.162]], "relaxed_in": "r²SCAN", "starting_structure": "a calculated one from the Materials Project"}, "values": {"magnetic_order": "ferromagnetic", "kind_of_order_is_decided_in_this_method": false, "net_moment_μB_per_formula_unit": 1.11, "magnetisation_T": 0.14, "site_moments_μB": {"Rh": 0.6, "O1": 0.17}, "spin_polarisation_at_fermi_level_percent": -91, "list_of_orders": [{"order": "parallel spins", "energy_meV_per_magnetic_atom": 0}, {"order": "spins opposed in none of the Rh–Rh pairs at 3.89 Å and all at 6.90 Å", "energy_meV_per_magnetic_atom": 0.9}, {"order": "spins opposed in 1/4 of the Rh–Rh pairs at 3.89 Å and 1/4 at 6.90 Å (0.5 μB on Rh)", "energy_meV_per_magnetic_atom": 37}, {"order": "spins opposed in half of the Rh–Rh pairs at 3.89 Å and half at 6.90 Å (0.4 μB on Rh)", "energy_meV_per_magnetic_atom": 50}]}, "ground_state": {"method": "r²SCAN", "program": "dft", "energy_above_hull_meV_per_atom": 12}, "notes_on_the_results": {"notes": ["By their coarse meshes of k-points, the list's energies can be several meV off.", "The polarisation is averaged over about 0.1 eV, and is negative since it favours the minority spin.", "The crystal lies 12 meV per atom above another structure of this formula, one from the Materials Project in space group I4_1/acd.", "The magnetic order is undecided, since the lowest states are too close to rank with confidence. One of them has opposed spins and no net moment, and the values are for another. The pairs that O bridges at over 140° are Rh–O–Rh at 3.89 Å (180°).", "This is the lowest state found from eight collinear starts. The list's distances and energies, per Rh, are from rougher runs with fewer k-points, on the structure relaxed from parallel spins. With the full k-points, and relaxed only where that promised a gain, the best other state lies 0.4 meV per Rh higher. The list leaves out the state without moments, which lies at +83.", "The ground state leaves out spin–orbit coupling, which is strong on Rh, and can change or remove the moments, and with them the order and any gap."]}}